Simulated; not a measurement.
{"formula": "Sn3As", "space_group": "Pmm2", "property": "Mössbauer parameters", "of": {"nucleus": "119Sn"}, "method": {"name": "r²SCAN+rVV10", "program": "dft", "known_error": "In our tests its isomer shifts missed 27 measured ones by 0.12 mm/s on average, and its splittings were typically a quarter off, and too large for tin(II)."}, "notes": ["The parameters are for atoms at rest. Velocities are for the γ ray of 23.87 keV. The splitting has the sign of eQVzz, for the excited level's tabulated quadrupole moment Q of −132 mb (Stone, IAEA, INDC(NDS)-0833, 2021). A site's number counts its element's sites in the structure's order.", "The isomer shift is against CaSnO₃ or SnO₂, from the density at the nucleus by a straight line that is fitted to the measured shifts of 27 sites. How well it ranks similar crystals hasn't been tested.", "Spin–orbit coupling is left out, which can move the gradients at and beside Sn. In our tests it moved some heavy elements' by next to nothing, and Bi's in Bi₂Se₃ by over half."], "structure": {"cell": {"a": 4.122, "b": 5.76, "c": 4.453}, "sites": [["Sn", "1a", 0, 0, 0], ["Sn", "1b", 0, 0.5, 0.1579], ["Sn", "1c", 0.5, 0, 0.515], ["As", "1d", 0.5, 0.5, 0.5575]], "relaxed_in": "r²SCAN+rVV10", "starting_structure": "a calculated one from the Alexandria database"}, "values": {"sites": {"Sn1": {"isomer_shift_mm_per_s": 2.34, "quadrupole_splitting_mm_per_s": -0.45, "Vzz_1e21_V_per_m2": 5.34, "asymmetry": 0.28, "Vzz_axis": "along a"}, "Sn2": {"isomer_shift_mm_per_s": 2.44, "quadrupole_splitting_mm_per_s": 0.32, "Vzz_1e21_V_per_m2": -3.91, "asymmetry": 0.01, "Vzz_axis": "along b"}, "Sn3": {"isomer_shift_mm_per_s": 2.47, "quadrupole_splitting_mm_per_s": -0.69, "Vzz_1e21_V_per_m2": 7.71, "asymmetry": 0.71, "Vzz_axis": "along b (towards a neighbouring As)"}}, "mean_isomer_shift_mm_per_s": 2.42}, "ground_state": {"method": "r²SCAN+rVV10", "program": "dft", "energy_above_hull_meV_per_atom": 84, "magnetic_order": "none"}, "notes_on_the_results": {"notes": ["By Löwdin's projections, Sn1's valence shell holds 1.47 s and 2.52 p electrons, of which the p orbital along the axis of Vzz holds 0.81 electrons, and the two across it 0.86 each on average; Sn2's valence shell holds 1.52 s and 2.25 p electrons, of which the p orbital along the axis of Vzz holds 0.80 electrons, and the two across it 0.73 each on average; Sn3's valence shell holds 1.52 s and 2.33 p electrons, of which the p orbital along the axis of Vzz holds 0.70 electrons, and the two across it 0.82 each on average. These counts move charge from anions to cations, so they compare only between sites with like neighbours, and to about 0.03 electron. In our tests an imbalance of under 0.2 electron followed the gradient poorly. In a few test crystals an s electron was worth about +3.6 mm/s of shift, and a p electron −0.4."]}, "run_times": {"this_property": ["r²SCAN+rVV10 single point with electric field gradients, 2 runs (4 atoms): 29 s (3,640 k-points) and 66 s (9,520 k-points) on 16 vCPUs (Intel Xeon).", "r²SCAN+rVV10 single point (4 atoms, 1,920 k-points): 16 s on 16 vCPUs (Intel Xeon).", "Together these used 30 vCPU-minutes."]}}